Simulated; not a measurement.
{"formula": "C9H7NS", "space_group": "P2_12_12_1", "property": "relaxed structure and formation energy", "method": {"name": "r²SCAN+rVV10", "program": "dft", "known_error": "On molecular and organic crystals with hydrogen in our tests, none with a Hubbard U, it put 14 formation energies 0.1 eV per atom below their measured enthalpies, and made volumes 5% too small, on average. Its competing phases and elements may have used any of our builds. Put on one zero, their energies agreed within 0.13 meV per atom in nine of ten, but about one magnetic run in fifty ended in another state."}, "notes": ["The hull is built from a list of measured and predicted phases of these elements, in the same method. Most of those were relaxed by a learned potential and then loosely by DFT, which in a few left the potential's cell as it was.", "The formation energy leaves out zero-point energy, which matters with so much hydrogen.", "The cohesive energy is relative to free atoms, and not to free molecules.", "An organic compound can lie far above the hull and still keep, since its bonds change only over high barriers.", "The groups are judged by their atoms' distances, and leave out bonds to metals.", "A label such as C1 counts that element's sites, in the structure's order.", "The formation energy is relative to graphite, H₂ molecules, N₂ molecules and orthorhombic S₈.", "Our list of phases has no other structure of this formula, so none was compared.", "In a crystal of molecules, the gap in r²SCAN+rVV10 was typically 35 to 45% narrower than by G₀W₀ in our tests."], "structure": {"cell": {"a": 5.67, "b": 8.58, "c": 15.374}, "sites": [["C", "4a", 0.0039, 0.0537, 0.4443], ["C", "4a", 0.0209, 0.193, 0.8483], ["C", "4a", 0.0135, 0.5847, 0.7174], ["C", "4a", 0.0405, 0.4318, 0.9961], ["C", "4a", 0.1078, 0.303, 0.2415], ["C", "4a", 0.1375, 0.913, 0.5639], ["C", "4a", 0.1594, 0.7996, 0.6335], ["C", "4a", 0.2143, 0.1274, 0.46], ["C", "4a", 0.2245, 0.5855, 0.7635], ["H", "4a", 0.0592, 0.7981, 0.2238], ["H", "4a", 0.115, 0.5856, 0.1078], ["H", "4a", 0.1234, 0.0003, 0.7681], ["H", "4a", 0.1979, 0.3608, 0.9969], ["H", "4a", 0.1846, 0.1949, 0.8847], ["H", "4a", 0.2076, 0.7762, 0.9252], ["H", "4a", 0.2383, 0.4987, 0.3142], ["N", "4a", 0.1368, 0.1985, 0.1784], ["S", "4a", 0.1408, 0.9524, 0.0468]], "relaxed_in": "r²SCAN+rVV10", "before_relaxation": {"source": "a measured one from the Crystallography Open Database", "space_group": "P2_12_12_1", "cell": {"a": 5.769, "b": 8.793, "c": 15.695}, "sites": [["C", "4a", 0.0111, 0.0481, 0.4482], ["C", "4a", 0.0133, 0.1975, 0.848], ["C", "4a", 0.0202, 0.5923, 0.7165], ["C", "4a", 0.0322, 0.4301, 0.9934], ["C", "4a", 0.1133, 0.2933, 0.2388], ["C", "4a", 0.1411, 0.9132, 0.5655], ["C", "4a", 0.1616, 0.8009, 0.6344], ["C", "4a", 0.2145, 0.1218, 0.4628], ["C", "4a", 0.2279, 0.5955, 0.7618], ["H", "4a", 0.05, 0.787, 0.234], ["H", "4a", 0.064, 0.566, 0.098], ["H", "4a", 0.082, 0.006, 0.772], ["H", "4a", 0.152, 0.374, 0.991], ["H", "4a", 0.156, 0.21, 0.88], ["H", "4a", 0.216, 0.784, 0.93], ["H", "4a", 0.238, 0.481, 0.307], ["N", "4a", 0.1373, 0.1937, 0.1787], ["S", "4a", 0.1434, 0.9545, 0.0486]]}}, "values": {"formation_energy_eV_per_atom": 0.044, "energy_above_hull_meV_per_atom": 215, "cohesive_energy_eV_per_atom": 5.16, "band_gap_eV": 3.06, "gap_is_direct": false, "least_direct_gap_eV": 3.07, "density_g_per_cm3": 1.43, "volume_Å3_per_atom": 10.39, "magnetic_order": "none", "covalent_groups_of_non_metals_per_formula_unit": {"C9H7NS": 1}, "dimensions_of_bonding": 0, "is_polar": false, "nearest_neighbours_Å": {"C–H": 1.08, "C–N": 1.33, "C–C": 1.37, "C–S": 1.71}, "neighbours": {"C1, C2, C3, C4 and C9": "1 H at 1.08 Å and 2 C at 1.37 to 1.41 Å (C–C–C 112 to 119°)", "C5": "1 H at 1.09 Å, 1 N at 1.33 Å and 1 C at 1.39 Å (N–C–C 124°)", "C6": "2 C at 1.38 and 1.45 Å (129° apart) and 1 S at 1.73 Å", "C7": "1 N at 1.35 Å and 2 C at 1.40 and 1.45 Å", "C8": "1 H at 1.08 Å, 1 C at 1.37 Å and 1 S at 1.71 Å (C–C–S 112°)", "H1, H2, H3, H4, H5, H6 and H7": "1 C at 1.08 to 1.09 Å", "N": "2 C at 1.33 and 1.35 Å (118° apart)", "S": "2 C at 1.71 and 1.73 Å (92° apart)"}, "lowest_mixture_of_other_formulas": [{"formula": "C", "share_of_atoms": 0.458}, {"formula": "(NH4)2S", "space_group": "Fm-3m", "share_of_atoms": 0.229, "formation_energy_eV_per_atom": -0.377, "structure_is_from": "OQMD"}, {"formula": "CH4", "space_group": "I-43m", "share_of_atoms": 0.208, "formation_energy_eV_per_atom": -0.258, "structure_is_from": "the Materials Project"}, {"formula": "(NH4)2S5", "space_group": "P2_1/c", "share_of_atoms": 0.104, "formation_energy_eV_per_atom": -0.3, "structure_is_from": "the Materials Project"}], "energy_above_that_mixture_meV_per_atom": 215}, "measured": ["Measured at 193 K: a = 5.769 Å, b = 8.793 Å and c = 15.695 Å (Ghosh and Simonsen, Acta Crystallographica C, 1993; COD 2001746). The relaxed volume is 6.1% smaller. In the measured cell, the relaxed fractional coordinates put every atom but H within 0.10 Å of its measured place, and every H within 0.38 Å. A measured place of H is often rough, above all where it was found with X-rays, which hardly see H and put it too near the atom that it is bonded to. One C atom's nearest N in the measured crystal lies at 1.29 Å, and in the relaxed one those two lie 1.33 Å apart. Either the calculation or the measurement may be at fault, since published coordinates are often much less sure than the cell."], "notes_on_the_results": {"notes": ["DFT reaches this structure both by itself and after a learned potential has taken the relaxation's first steps. No distortion of lower symmetry was looked for, except any that an order of spins or orbitals brings, so the crystal may be unstable against one.", "Its volume ends 6% smaller than in the measured structure from which it began. The calculation leaves out thermal and zero-point expansion.", "The strongest bonds, judged by their lengths, form separate C₉H₇NS groups, and the shortest contact between those is H–H at 2.57 Å. Between atoms other than H it is C–C at 3.36 Å.", "No moments survive from a start with parallel spins.", "The band gap is indirect, from the zone-boundary point k = (0, 0, 0.5) to a point near k = (0.39, 0, 0). The least direct gap lies at a point near k = (0.38, 0, 0). Here k is in the reciprocal axes of the conventional cell."]}, "run_times": {"relaxation_and_ground_state": ["The learned potential PET-MAD, first guess at the structure, which DFT may not use (72 atoms): 35 s on 4 vCPUs (AMD EPYC).", "r²SCAN+rVV10 single point, 2 runs (72 atoms, 12 k-points, spin-polarised): 29 to 48 s each on 16 vCPUs (Intel Xeon).", "r²SCAN+rVV10 relaxation, 3 runs (72 atoms): from 22 s (8 k-points, 11 steps) to 40 s (12 k-points, 12 steps) on 16 vCPUs (AMD EPYC), summing to 87 s.", "r²SCAN+rVV10 single point with band energies, 2 runs (72 atoms, 12 k-points): 12 s (bands at 13 k-points) and 45 s (bands at 37 k-points) on 16 vCPUs.", "Together these used 61 vCPU-minutes."]}}